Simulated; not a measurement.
{"formula": "HfPdSn", "space_group": "F-43m", "property": "relaxed structure and ground state", "method": {"name": "BEEF-vdW", "program": "VASP 6.6.1", "in_general": "The crystal is relaxed with density functional theory in VASP, a plane-wave PAW code, using BEEF-vdW, a nonlocal van der Waals functional that was trained on molecules, solids and surfaces, with spin. DFT starts from a learned potential's guess (PET-MAD or PET-OMat) where that lies near the starting structure, and from the starting structure too where the guess goes far. A few collinear magnetic orders are tried wherever a moment survives, and the relaxation keeps the starting symmetry unless such an order lowers it. All this is at 0 K, for perfectly ordered crystals, without zero-point energy, spin–orbit coupling or a Hubbard U. VASP gives the energies, forces and stresses, and our own optimiser moves the atoms and the cell, with the stress corrected for the finite cutoff."}, "structure": {"cell": {"a": 6.388}, "sites": [["Hf", "4a", 0, 0, 0], ["Pd", "4c", 0.25, 0.25, 0.25], ["Sn", "4b", 0.5, 0.5, 0.5]], "relaxed_in": "BEEF-vdW", "starting_structure": "a measured one from the Crystallography Open Database", "before_relaxation": {"space_group": "F-43m", "cell": {"a": 6.299}, "sites": [["Hf", "4a", 0, 0, 0], ["Pd", "4c", 0.25, 0.25, 0.25], ["Sn", "4b", 0.5, 0.5, 0.5]]}}, "values": {"volume_Å3_per_atom": 21.72, "density_g_per_cm3": 10.28, "formation_energy_eV_per_atom": -0.605, "band_gap_eV": 0.37, "least_direct_gap_eV": 1.24, "magnetic_order": "none"}, "measured": ["Measured at an unlisted temperature: a = 6.299 Å (Marazza et al., Journal of the Less-Common Metals 39, 341, 1975; COD 1527754). The relaxed volume is 4.3% larger."], "notes_on_the_results": {"notes": ["Relaxed HfPdSn: space group F-43m, 3 atoms in the primitive cell, 21.72 Å³ per atom, 10.28 g/cm³", "Neighbours: Hf has 4 Pd at 2.77 Å and 6 Sn at 3.19 Å. Pd has 4 Hf at 2.77 Å and 4 Sn at 2.77 Å. Sn has 4 Pd at 2.77 Å and 6 Hf at 3.19 Å.", "Formation energy: −0.605 eV per atom, from hcp Hf (space group P6_3/mmc), fcc Pd (space group Fm-3m, ferromagnetic in BEEF-vdW, unlike the real metal) and grey Sn (space group Fd-3m).", "Magnetism: no moments survive from a start with parallel spins.", "Band gap (BEEF-vdW): 0.37 eV, indirect, from Γ to X. The least direct gap is 1.24 eV, at X."]}, "run_times": {"this_calculation": ["VASP, BEEF-vdW single point, 3 runs (3 atoms): from 18 s (7×7×7 k-mesh) to 40 s (8×8×8 k-mesh) on 16 vCPUs, summing to 94 s.", "The learned potential PET-OMat, finite-difference Hessian to precondition DFT's relaxation (3 atoms): 7 s on 4 vCPUs (AMD EPYC).", "VASP, BEEF-vdW relaxation (3 atoms, 5×5×5 k-mesh, 3 steps): 51 s on 16 vCPUs (AMD EPYC).", "VASP, BEEF-vdW single point with band energies (3 atoms, 7×7×7 k-mesh, bands at 78 k-points): 39 s on 16 vCPUs (AMD EPYC).", "Together these used 50 vCPU-minutes."]}}